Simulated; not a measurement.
{"formula": "CdGeN2", "space_group": "Pna2_1", "property": "point defect", "of": {"defect": "C on N's site", "site": ["N", "4a", 0.1143, 0.1576, 0.4151]}, "method": {"name": "HSE06 supercell at one k-point, with the atoms held where r²SCAN left them after a search in PBEsol, and corrected for its size", "program": "VASP 6.6.1, with our DFT code for the band gap and the permittivities, and pydefect 0.10.1 for the correction", "known_error": "Only two deep acceptors' levels were checked, which were 0.06 and 0.13 eV deeper than measured."}, "notes": ["VASP then ran HSE06 on six of the defect's structures and on the perfect cell, with the atoms held. Those are the states that were stable in r²SCAN or might become so, and the hybrid hasn't tested any other charge. The valence-band top is the perfect cell's highest level, moved by r²SCAN's step from its k-point to the true top, and the gap of 2.3 eV is HSE06's by our DFT code.", "The remaining notes are on the crystal's structure and ground state.", "The gap in r²SCAN is typically 20 to 30% too narrow, by our tests."], "caution": "Some of these results are doubtful; see the notes after them.", "structure": {"cell": {"a": 5.613, "b": 6.891, "c": 5.425}, "sites": [["Cd", "4a", 0.0789, 0.1236, 0], ["Ge", "4a", 0.0662, 0.6254, 0.0033], ["N", "4a", 0.0475, 0.5928, 0.3435], ["N", "4a", 0.1143, 0.1576, 0.4151]], "relaxed_in": "r²SCAN", "starting_structure": "a calculated one from the Materials Project"}, "values": {"host_band_gap_eV": 2.27, "stable_charges": [3, 0, -1], "transition_levels": [{"charges": "+3/0", "above_valence_band_eV": 0.6, "below_conduction_band_eV": 1.67}, {"charges": "0/-1", "above_valence_band_eV": 1.37, "below_conduction_band_eV": 0.9}]}, "ground_state": {"method": "r²SCAN", "program": "our DFT code", "energy_above_hull_meV_per_atom": 0, "magnetic_order": "none"}, "notes_on_the_results": {"notes": ["Charges from +3 to −1 were calculated, in a supercell of 64 atoms whose images lie 10.4 Å apart. There, at one mean-value k-point, away from Γ, VASP relaxed 18 defect structures with PBEsol, and then, with r²SCAN, the best at each charge that the defect held. A relaxation stops, often at its first step in the second functional, once it is predicted to gain under 4 meV more in the first or 8 meV in the second, and that gain is counted. One that runs out of steps may have up to 50 meV left. The size correction (after Kumagai and Oba) uses a static permittivity of 10.8 to 11.9 by axis. Of two sites it is on the one that is lowest at a charge of −1, by 0.12 eV in PBEsol. Its other charges were started only there, and on another site its levels may differ.", "As the Fermi level rises through the gap, the defect's charge goes from +3 to 0, then −1. (+3/0) lies 0.60 eV above the valence-band top and 1.67 eV below the conduction-band bottom. It takes more than one electron at once (negative U), and there the charge +2 lies 0.38 eV higher and +1 lies 0.24 eV higher. (0/−1) lies 1.37 eV above the valence-band top and 0.90 eV below the conduction-band bottom.", "Counting from the valence-band top, the study from r²SCAN's energies, in the same gap, has (+3/+1) at 0.57 eV; (+1/0) at 0.60 eV; (0/−1) at 1.48 eV. Not all of that study's levels are settled.", "At a charge of −1, it has 2 Ge at 1.88 Å and 2 Cd at 2.20 Å, where N had 2 Ge at 1.87 Å and 2 Cd at 2.27 Å. At a charge of 0, with one unpaired electron and 53% of the atoms' spin on one C, it has 2 Ge at 1.92 Å and 2 Cd at 2.27 to 2.29 Å, where N had 2 Ge at 1.87 Å and 2 Cd at 2.27 Å. At a charge of +3, it has 1 N at 1.19 Å and 1 Ge at 2.06 Å, where N had 2 Ge at 1.87 Å and 2 Cd at 2.27 Å (of which 2 Cd are now 2.80 to 3.32 Å away and 1 Ge is now 4.08 Å away), and lies 2.2 Å off the site, and one Ge atom has moved 0.7 Å off its site.", "At a charge of +3, HSE06 leaves a force of 1.2 eV/Å, net of any in the perfect cell, on an atom, so that state might gain up to some tenths of an eV by relaxing.", "At a charge of +3 it has moved so far that it is really an interstitial beside a vacancy. Only the nearest neighbours are listed, so longer bonds may be left out."]}, "run_times": {"this_property": ["Our DFT code, r²SCAN single point (16 atoms, 48 k-points): 8 s on 4 vCPUs (Intel Xeon 6975P-C).", "Our DFT code, HSE06 single point with band energies (16 atoms, 90 k-points, bands at 1 k-point): 1.9 min on 16 vCPUs (AMD EPYC).", "Our DFT code, r²SCAN single point with band energies (16 atoms, 108 k-points, bands at 4 k-points): 14 s on 4 vCPUs (AMD EPYC 9R45).", "Our DFT code, r²SCAN DFPT Γ-point phonons, permittivity and Born charges with their ground state (16 atoms, 120 k-points, further k-points of its own for the field's response): 9 s on one H100 GPU.", "pydefect, finite-size charge corrections, 29 runs: 1 to 4 s each on 4 vCPUs (AMD EPYC), summing to 61 s.", "Its runs, timed or not, include those on the perfect crystal, and the semilocal search for the defect's structures."]}}